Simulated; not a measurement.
{"film": "amorphous In₂O₃", "defect": "an oxygen vacancy", "method": "Plane-wave PAW DFT in VASP 6.6.1, with the potentials In_d, Ga_d_GW, Zn, O and H, at 450 eV, in a periodic amorphous cell of about 72 metal atoms, made self-consistent at the one k-point (¼, ¼, ¼). Each run begins with a rough one in PBEsol, which in a charged cell gives a BRMIX warning, as it starts from neutral atoms. Every run is a single point at a structure that r²SCAN relaxed in our DFT code, in a cell that a learned potential had quenched. A defect's structure is a minimum from a search about one site. It needn't be the lowest there, nor its charge the stable one. The cell has one defect for about 100 O, and a uniform background cancels any charge. Its O are matched to the perfect film's by the least movement, which also names any vacant site, and a distance from the defect is from the nearest of that site and its H. r²SCAN and LAK are meta-GGAs, and HSE06 is a screened hybrid. A quadrupole coupling, as NMR sees it, is C_Q = eQV_zz/h, where V_zz is the largest principal value in size of the electric field gradient at the nucleus, with the atoms at rest and no spin. η is that tensor's asymmetry, from 0 to 1, and near 1 the sign of C_Q means little. Q is 2.85783 for ²H, −25.58 for ¹⁷O, 772 for ¹¹⁵In, 107 for ⁷¹Ga and 122 for ⁶⁷Zn, in mb (Pyykkö, Mol. Phys. 116, 1328, 2018), the last good to 8%. The cores are frozen, so their polarisation is left out. The atoms described are any H, any hydroxyl's O, the nearest metal to any H on metal and, where electrons are trapped, the nearby metal or pair of metals whose spheres gain most s electrons in r²SCAN. Beside an H, those must also match the metals that hold the electrons in our DFT code. If that leaves no O or no metal, the most changed one is added, which is that within 4 Å whose 1s level the defect moves most, up or down. In, Ga and Zn count as bonded to O within 2.65, 2.35 and 2.5 Å, and to H within 2.45, 2.2 and 2.25, and H to O within 1.3.", "film's_making": "The film is modelled by 7 cubic, periodic and stoichiometric cells of 180 atoms, with no surface and no hydrogen of their own. A learned potential cooled each from a melt, at 30 K/ps from 1,900 to 700 K, at no pressure. Most compositions were cooled more slowly, but those like this one then tend to crystallise. 5 more of this film's cells were dropped for beginning to crystallise. r²SCAN relaxed the cells to zero pressure, though a cube keeps a shear stress of about 1 GPa, and aged them: it put a vacancy (neutral, and +2) or a proton at each O, or a hydride beside each metal atom, relaxed, undid that and relaxed again, and kept any form that was over 0.04 eV lower with no O–O or metal–metal bond. A wider search can still find lower ones. A sputtered or ALD film isn't made so, and its structure may differ.", "known_errors": "Against PySCF's r²SCAN with all electrons in 11 small molecules, the gradients at In, Ga and Zn were on average 10 to 12% too small with the usual potentials, and 2 to 4% with semicore ones, which free the next s and p shells. With either they were about 4% too small at O, and 3% too large at H. In four cells of amorphous InGaZnO₄, semicore potentials raised In's by 10%, Ga's by 9% and Zn's by 4%. No value here is corrected for that. In five defects' cells with the usual potentials, a cutoff of 600 eV or four k-points moved an element's in r²SCAN by under 1% on average. No larger cell was tried, and no second code has repeated a film.", "lab_check": "Against seven measured couplings of Zn, Ga and O in crystalline oxides and hydroxides, r²SCAN's median miss was 20%, which misses our bar of 15%, LAK's 20% and HSE06's 18%. r²SCAN's were 20 to 26% too small at three Ga, 43% at the one Zn, and up to 17% too large at three O. With semicore potentials, which we tried afterwards, its median miss was 18%. We found none at In or H, or in a film.", "series": "Quadrupole couplings: oxygen vacancies in amorphous In₂O₃", "cell": {"name": "cell 6, site 78", "atoms_with_no_defect": "In72 O108", "side_Å": 13.45, "film's_density_g/cm³": 6.77}, "charge": "+2", "metals_about_the_vacant_site_in_the_perfect_film": "In3", "atoms_within_4_Å_of_the_defect_or_described_below,_by_their_numbers_in_this_cell,_xyz_in_Å": "the vacant site: 0.00 0.00 0.00; In 33: 1.18 -0.18 1.91; In 35: 0.93 1.80 -1.02; O 122: -0.02 -1.92 1.48; O 107: 2.14 1.21 0.60; In 54: -2.26 0.17 -1.26; O 133: -0.95 1.83 -1.67; O 87: 1.67 0.19 -2.36; In 58: -1.21 -2.78 -0.06; O 173: -2.69 1.31 0.55; O 96: -2.72 -1.39 0.12; O 108: -1.15 -1.06 -2.63; O 85: 0.78 -2.86 -0.95; O 131: 0.58 1.61 2.77; O 139: -0.03 3.22 0.61; In 37: 2.36 -1.72 -1.92; In 44: -1.58 2.57 1.87; O 160: 2.79 -1.51 1.95; In 7: -3.21 -0.19 1.93; O 150: -1.87 0.90 3.25; In 41: 1.85 -3.29 1.08", "about_this_form": ["The film doesn't go back once this defect is undone, so its changes include a lasting rearrangement."], "nuclei": [{"nucleus": "¹⁷O of atom 107", "is": "the most changed O within 4 Å", "neighbours_(and_how_many_O_each_metal_has)": "In at 2.11 Å (5 O), In at 2.14 Å (5 O), In at 2.33 Å (6 O), In at 2.39 Å (6 O)", "from_the_defect_Å": 2.53, "in_the_perfect_film": "In at 2.20 Å (6 O), In at 2.21 Å (6 O), In at 2.23 Å (6 O), In at 2.31 Å (6 O)", "moved_from_there_Å": 0.38, "in_the_perfect_film_in_r²SCAN": {"C_Q_MHz": 1.94, "η": 0.23}, "C_Q_MHz": {"r²SCAN": 4.08, "LAK": 3.9, "HSE06": 4.19}, "η": {"r²SCAN": 0.35, "LAK": 0.41, "HSE06": 0.33}}, {"nucleus": "¹¹⁵In of atom 35", "is": "the most changed metal within 4 Å", "neighbours": "O at 1.99, 2.08, 2.11, 2.23 and 2.36 Å; nearest metal In at 3.24 Å", "from_the_defect_Å": 2.27, "in_the_perfect_film": "O at 2.07, 2.14, 2.15, 2.23, 2.23 and 2.34 Å; nearest metal In at 3.15 Å", "moved_from_there_Å": 0.21, "in_the_perfect_film_in_r²SCAN": {"C_Q_MHz": 182, "η": 0.57}, "C_Q_MHz": {"r²SCAN": -382, "LAK": -379, "HSE06": -405}, "η": {"r²SCAN": 0.58, "LAK": 0.57, "HSE06": 0.57}}], "other_atoms_within_4_Å": {"columns": "the atom (and its neighbours), its distance from the defect in Å, C_Q in MHz in the perfect film in r²SCAN, the same here in r²SCAN, LAK and HSE06, and η here in r²SCAN", "rows": ["In 33 (5 O, was 6 O) 2.25 211 314 308 330 0.78", "O 122 (In4) 2.43 1.70 -3.30 -3.19 -3.39 0.41", "In 54 (6 O) 2.59 133 206 204 217 0.70", "O 133 (In3, was In4) 2.66 2.82 5.31 5.06 5.53 0.46", "O 87 (In4) 2.90 -3.17 -2.78 -2.65 -2.93 0.69", "In 58 (5 O) 3.03 191 200 198 209 0.09", "O 173 (In4) 3.04 2.17 2.22 1.96 2.45 0.89", "O 96 (In4) 3.06 -1.64 1.98 1.85 2.08 0.78", "O 108 (In3) 3.06 3.85 3.21 2.94 3.46 0.45", "O 85 (In4) 3.12 3.47 3.58 3.25 3.87 0.35", "O 131 (In4) 3.26 2.20 2.95 2.68 3.16 0.42", "O 139 (In4) 3.28 2.13 2.21 1.94 2.46 0.42", "In 37 (5 O) 3.50 -222 244 241 257 0.81", "In 44 (6 O) 3.56 173 179 177 188 0.79", "O 160 (In4) 3.73 1.28 -1.82 -1.66 -1.98 0.27", "In 7 (5 O, was 6 O) 3.75 328 289 287 304 0.49", "O 150 (In4) 3.86 -2.75 -2.73 -2.62 -2.86 0.79", "In 41 (7 O, was 6 O) 3.93 169 162 161 169 0.14"]}, "run_times": ["r²SCAN ground state, with core levels and field gradients, in VASP, 2 runs (179 to 180 atoms): 550 to 658 s each on 16 vCPUs (AMD EPYC, Intel Xeon).", "LAK ground state, with core levels and field gradients, in VASP (179 atoms): 814 s on 16 vCPUs (AMD EPYC).", "HSE06 ground state, with core levels and field gradients, in VASP (179 atoms): 2,279 s on 16 vCPUs (Intel Xeon)."]}